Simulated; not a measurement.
{"formula": "Ga2O3", "space_group": "R-3c", "property": "doping limits", "method": {"name": "r²SCAN supercells of the charged native defects, at one k-point, corrected for their size, and set against HSE06's band edges, with the energies of some that come near setting a limit from a larger supercell of 190 atoms", "program": "VASP 6.6.1, with our DFT code for the band edges and the permittivity, and pydefect 0.10.1 for the correction", "known_error": "Where two crystals' limits differed by 0.75 eV or more, the one with the lower value had reached the higher measured carrier density in 26 of 26 p-type pairs, mostly against three oxides, and 36 of 47 n-type ones, and in wide gaps the limits can be too hopeful by 0.7 eV or more."}, "notes": ["The limits are from vacancies of Ga and O; interstitial Ga and O; the antisites O on Ga and Ga on O. Net charges are in brackets, with any spin. With its electrons paired, each is taken at its usual charges, or, if it has none, at growing charges of both signs, up to one that is too great for it, and beyond 4 only as far as its ions' full charges lead. Unpaired electrons are tried where one of those states has a level for them. A listed state needn't be the defect's stable one anywhere in the gap, and at a high charge may include carriers that the host traps beside it. The supercell has 80 atoms, and its images lie 10.0 Å apart. There, at one mean-value k-point, away from Γ, VASP relaxed 45 defect structures with PBEsol, and then, with r²SCAN, each defect's best at each charge that it held. A relaxation stops, often at its first step in the second functional, once it is predicted to gain under 4 meV more in the first or 8 meV in the second, and that gain is counted. One that runs out of steps may have up to 50 meV left. The size correction (after Kumagai and Oba) uses a static permittivity of 12.3 to 18.0 by axis.", "A limit is the Fermi level at which the first of these native defects costs nothing, and says nothing of whether a dopant dissolves or is shallow.", "The remaining notes are on the crystal's structure and ground state.", "The measured crystal that matches it was made under high pressure, and may be only metastable at normal pressure.", "A real form can lie above another if it is made at high pressure or temperature. DFT can also misrank two forms, as r²SCAN puts rutile above anatase, and hcp Co above bcc.", "The gap in r²SCAN is typically 20 to 30% too narrow, by our tests."], "caution": "Some of these results are doubtful; see the notes after them.", "values": {"host_band_gap_eV": 4.62, "p_type_limit_above_valence_band_eV": 1.11, "n_type_limit_below_conduction_band_eV": -0.35, "growth_for_these_limits": "the best for each doping"}, "structure": {"cell": {"a": 4.985, "c": 13.441}, "sites": [["Ga", "12c", 0, 0, 0.1446], ["O", "18e", 0.3036, 0, 0.25]], "relaxed_in": "r²SCAN", "starting_structure": "a measured one from the Crystallography Open Database"}, "ground_state": {"method": "r²SCAN", "program": "our DFT code", "energy_above_hull_meV_per_atom": 18, "magnetic_order": "none"}, "notes_on_the_results": {"notes": ["Aligned by the mean electrostatic potential, HSE06's valence-band top lies 0.80 eV below r²SCAN's, and its conduction-band bottom 0.27 eV above r²SCAN's, whose gap is 3.55 eV with the supercell's settings. The chemical potentials are bounded by the crystal's competing phases, calculated in our DFT code with r²SCAN at 0 K, and by O₂ at 1000 K and 1 bar, with free energies from CODATA and the NIST-JANAF tables. Any lower form of its own formula is ignored.", "With r²SCAN, VASP also relaxed the defects that come within 0.2 eV of setting a limit in a larger supercell, of 190 atoms whose images lie 13.3 Å apart, and corrected them likewise. That changed their energies by +0.01 eV for the O vacancy (2+), +0.13 eV for interstitial Ga (3+) and −0.14 eV for the Ga vacancy (3−). The results include those changes, while the structures and the other defects' energies are the first cell's. The first cell alone gave a p-type limit of 1.11 eV and an n-type limit of −0.39 eV. In our tests, doubling the cell once more moved such defects' pinning levels by 0.03 eV on average, either way, and by 0.16 at most.", "p-type limit: 1.11 eV, counted from the valence-band top into the gap. With the Fermi level there, the O vacancy (2+) costs nothing. This is in the growth that favours p-type doping most, with chemical potentials, counted from the elements at 0 K, of −3.52 eV for Ga and −1.10 eV for O, in equilibrium with O₂ gas at 1000 K and 1 bar.", "In that growth, with the Fermi level at the valence-band top, the formation energies, in the order in which the donors would pin it, are −2.21 eV for the O vacancy (2+), −3.20 eV for interstitial Ga (3+), −3.37 eV for Ga on O (5+), −1.39 eV for Ga on O (4+, spin 1/2), 0.54 eV for Ga on O (3+), 1.06 eV for the O vacancy (+, spin 1/2), 4.29 eV for Ga on O (2+, spin 1/2), 5.39 eV for O on Ga (2+, spin 3/2), 6.08 eV for O on Ga (+) and 8.10 eV for Ga on O (+). Around the O vacancy (2+), its 4 nearest Ga (at first 1.93 to 2.07 Å away) move about 0.25 Å outwards.", "n-type limit: −0.35 eV, counted from the conduction-band bottom into the gap, and so inside the band. Only with the Fermi level there would the Ga vacancy (3−) cost nothing. In a gap this wide, the error in that edge leaves it open whether n-type doping is hindered. This is in the growth that favours n-type doping most, with chemical potentials, counted from the elements at 0 K, of −0.27 eV for Ga and −3.27 eV for O, in equilibrium with solid GaO from our own calculations. The limit depends on how stable solid GaO really is, for which only a predicted structure was used.", "In that growth, with the Fermi level at the conduction-band bottom, the formation energies, in the order in which the acceptors would pin it, are 1.04 eV for the Ga vacancy (3−), 6.75 eV for O on Ga (5−), 3.68 eV for the Ga vacancy (2−, spin 1/2), 7.59 eV for O on Ga (4−, spin 1/2), 4.15 eV for interstitial O (2−), 7.08 eV for O on Ga (3−), 9.11 eV for Ga on O (3−), 8.02 eV for O on Ga (2−, spin 1/2), 8.11 eV for Ga on O (2−, spin 1/2), 5.65 eV for interstitial O (−, spin 1/2), 7.35 eV for Ga on O (−) and 10.01 eV for O on Ga (−). Where a defect costs more at a greater charge, by these energies it never takes that charge with the Fermi level in the gap. Around the Ga vacancy (3−), its 6 nearest O (at first 1.93 to 2.07 Å away) move about 0.15 Å outwards.", "HSE06 often falls short in a gap this wide. DD-RSH-CAM, a hybrid whose exact exchange follows the crystal's screening in r²SCAN, puts the band edges 5.9 eV apart, by our DFT code and without spin–orbit coupling. In oxides that is often 0.5 eV or more too wide. With its edges in place of HSE06's, the same defects would give a p-type limit of 2.10 eV and an n-type limit of −0.08 eV. In our tests on four oxides and nitrides, published n-type limits lay within about 0.2 eV of DD-RSH-CAM's, and three p-type ones between the two hybrids'.", "O on Ga (3+) is left out, since it doesn't hold that charge here, and takes electrons from the valence band or from distant atoms. Interstitial Ga (+) is left out, since it doesn't hold that charge here, and gives electrons to the conduction band or to distant atoms. Whether a defect holds a charge was tested only in PBEsol or r²SCAN, so a state that is left out might be held with the Fermi level between r²SCAN's band edge and HSE06's.", "The remaining notes are on the crystal's structure and ground state.", "The crystal lies 18 meV per atom above another structure of this formula, a measured one (COD 2004987) in space group C2/m."]}, "run_times": {"this_property": ["Our DFT code, r²SCAN single point (10 atoms, 98 k-points): 4 s on 4 vCPUs (AMD EPYC).", "Our DFT code, HSE06 single point with band energies (10 atoms, 4×4×4 k-mesh, bands at 1 k-point): 14 s on 16 vCPUs (AMD EPYC).", "Our DFT code, r²SCAN single point with band energies (10 atoms, 6×6×6 k-mesh, bands at 4 k-points): 6 s on 4 vCPUs (AMD EPYC).", "Our DFT code, r²SCAN DFPT Γ-point phonons, permittivity and Born charges with their ground state (10 atoms, 98 k-points, 98-point k-mesh for the density and further k-points of its own for the field's response): 11 s on 16 vCPUs (AMD EPYC).", "pydefect, finite-size charge corrections, 72 runs: 2 to 4 s each on 4 vCPUs, summing to 2.5 min.", "Our DFT code, r²SCAN DFPT permittivity and Born charges with their ground state (10 atoms, 98 k-points, 98-point k-mesh for the density and further k-points of its own for the field's response): 13 s on 4 vCPUs (Intel Xeon 6975P-C).", "Our DFT code, RPA@r²SCAN dielectric matrix at one q-point with its ground state (10 atoms, 9 k-points, 865 empty bands, 150 eV screening cutoff): 9 s on 4 vCPUs (AMD EPYC).", "Our DFT code, DD-RSH-CAM single point (10 atoms, 4×4×4 k-mesh): 12 s on 16 vCPUs (AMD EPYC).", "Our DFT code, DD-RSH-CAM's screened stand-in single point with band energies (10 atoms, 4×4×4 k-mesh, bands at 1 k-point): 17 s on 16 vCPUs (AMD EPYC).", "Its runs, timed or not, include those on the perfect crystal, and any on an element, but not those behind its hull of competing phases."]}}